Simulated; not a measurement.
{"formula": "In2USnCl8", "space_group": "P-1", "property": "magnetic ground state among collinear orders", "method": {"name": "r²SCAN+rVV10", "program": "dft", "known_error": "On compounds of Ce, Yb and the actinides in our tests, it told rightly whether a magnet has a net moment or is an antiferromagnet in 29 of 41, and gave moments to 30 of 43 that have no magnetic order. Its competing phases and elements may have used any of our builds. Put on one zero, their energies agreed within 0.13 meV per atom in nine of ten, but about one magnetic run in fifty ended in another state."}, "notes": ["The moments are spins alone, and a site's is that within a sphere whose radius is about 0.4 of its atom's shortest bond.", "A label such as Cl2 counts that element's sites, in the structure's order.", "The values with spin–orbit coupling rest on a further run, with no atom moved and the spins started along c. All the others leave it out. A small change in an actinide's spin doesn't show that the coupling matters little.", "A partly filled 5f shell has several states in r²SCAN, and a calculation can end in one that is up to 0.1 eV per atom above the lowest, with another gap and another ranking of the magnetic orders. In our tests against measurement, r²SCAN bound uranium's fluorides and chlorides too strongly, by 0.06 to 0.24 eV per atom, and most at its highest valences.", "The moments on uranium are the spins alone, without the orbital moment, which opposes the spin and is usually as large or larger. The real moments on uranium, and their order, may be quite different, or they may vanish.", "r²SCAN puts the filled 5f levels of uranium too high and the empty ones too low, so the real gap may be much wider than r²SCAN's, as it was by 1.5 to 2 eV in our tests of three dioxides.", "With spin–orbit coupling a gap in r²SCAN+rVV10 is usually too narrow, so it needn't be nearer the real one than the gap without."], "caution": "Some of these results are doubtful; see the notes after them.", "structure": {"cell": {"a": 6.125, "b": 8.387, "c": 7.813, "alpha": 105.15, "beta": 89.14, "gamma": 109.95}, "sites": [["In", "2i", 0.3616, 0.7044, 0.4941], ["U", "1a", 0, 0, 0], ["Sn", "1c", 0, 0.5, 0], ["Cl", "2i", 0.1293, 0.4328, 0.6552], ["Cl", "2i", 0.1446, 0.9687, 0.686], ["Cl", "2i", 0.2883, 0.8607, 0.1007], ["Cl", "2i", 0.2884, 0.3361, 0.1175]], "relaxed_in": "r²SCAN+rVV10", "starting_structure": "a calculated one from the Alexandria database"}, "values": {"magnetic_order": "ferromagnetic", "kind_of_order_is_decided_in_this_method": false, "net_moment_μB_per_formula_unit": 2.0, "magnetisation_T": 0.064, "site_moments_μB": {"U": 1.87, "Cl2": -0.03}, "with_spin_orbit": {"sizes_of_spin_moments_μB": {"U": 1.77}, "net_spin_moment_μB_per_formula_unit": 1.91}, "without_it_on_the_same_k_points": {"sizes_of_spin_moments_μB": {"U": 1.87}, "net_spin_moment_μB_per_formula_unit": 2.0}, "list_of_orders": [{"order": "parallel spins", "energy_meV_per_magnetic_atom": 0}, {"order": "spins opposed in none of the U–U pairs at 6.12 Å, all at 7.81 Å and all at 8.39 Å", "energy_meV_per_magnetic_atom": 0.0}, {"order": "spins opposed in none of the U–U pairs at 6.12 Å, none at 7.81 Å and all at 8.39 Å", "energy_meV_per_magnetic_atom": 0.0}, {"order": "spins opposed in none of the U–U pairs at 6.12 Å, half at 7.81 Å and none at 8.39 Å", "energy_meV_per_magnetic_atom": 0.0}, {"order": "spins opposed in all of the U–U pairs at 6.12 Å, none at 7.81 Å and all at 8.39 Å", "energy_meV_per_magnetic_atom": 0.1}]}, "ground_state": {"method": "r²SCAN+rVV10", "program": "dft", "energy_above_hull_meV_per_atom": 85}, "notes_on_the_results": {"notes": ["By their coarse meshes of k-points, the list's energies can be several meV off.", "The lowest orders that were compared lie within 1 meV per magnetic atom of each other, so in this method the crystal would order only below about 10 K, if at all, unless other pairs of spins couple more strongly.", "The crystal's relaxation moved far from the starting structure.", "The magnetic order is undecided, since the lowest states are too close to rank with confidence. One of them has opposed spins and no net moment, and the values are for another.", "This is the lowest state found from 14 collinear starts. The list's distances and energies, per U, are from rougher runs with fewer k-points, on the structure relaxed from parallel spins. With the full k-points, and relaxed only where that promised a gain, the best other state lies within 0.1 meV per U of it. In the rougher runs, an opposed order at +0.2 meV per U has a gap in r²SCAN+rVV10 that is 0.07 eV wider than parallel spins'. The list leaves out further states, from +0.1 up."]}}